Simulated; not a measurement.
{"formula": "LaIrZnGe2", "space_group": "I-4m2", "property": "plasma frequency and Fermi velocity", "method": {"name": "r²SCAN", "program": "The DFT code and BoltzTraP2 26.3.1", "known_error": "In our tests on 28 metals, its plasma frequencies missed the measured ones by 13% in the median and were mostly too high, most of all in the magnets Fe and FeSn, at 1.7 and 2.6 times the measured."}, "notes": ["BoltzTraP2 interpolated the bands from 187 irreducible k-points. The sums over the Fermi surface are at 300 K, without spin–orbit coupling. The plasma frequency is Drude's, unscreened. All electrons are taken to have one mean free path λ, which isn't calculated. Correlations that make electrons heavier are left out."], "values": {"plasma_frequency_eV": 3.19, "rms_fermi_velocity_1e5_m_per_s": 3.98, "resistivity_times_mean_free_path_1e-16_ohm_m2": 21.4, "lowest_plasma_frequency_eV": 3.03, "highest_plasma_frequency_eV": 3.48, "resistivity_times_mean_free_path_along_best_axis_1e-16_ohm_m2": 19.8, "resistivity_times_mean_free_path_along_worst_axis_1e-16_ohm_m2": 22.2}, "structure": {"cell": {"a": 4.197, "c": 10.77}, "sites": [["La", "2a", 0, 0, 0], ["Ir", "2c", 0, 0.5, 0.25], ["Zn", "2d", 0, 0.5, 0.75], ["Ge", "4e", 0, 0, 0.3785]], "relaxed_in": "r²SCAN", "starting_structure": "a calculated one from the Alexandria database"}, "ground_state": {"method": "r²SCAN", "program": "dft", "energy_above_hull_meV_per_atom": 102, "magnetic_order": "none"}, "notes_on_the_results": {"notes": ["The plasma frequency is 3.03 eV in the ab plane and 3.48 along c, with a root mean square of 3.19. On their own k-mesh, these sums have 0.47 states per eV and atom at the Fermi level.", "The resistivity times λ is 22.2 × 10⁻¹⁶ Ω m² in the ab plane and 19.8 along c, with a harmonic mean of 21.4.", "The remaining notes are on the crystal's structure and ground state.", "The crystal lies 102 meV per atom above another structure of this formula, one from our own calculations in space group P4/nmm."]}, "run_times": {"this_property": ["r²SCAN single point with band energies, 3 runs (5 atoms, 512 k-points): from 9 s (bands at 89 k-points) to 19 s (bands at 320 k-points) on 4 vCPUs (AMD EPYC), summing to 40 s.", "BoltzTraP2, band interpolation and Boltzmann transport, 2 runs (5 atoms, 3 bands): 4 s (89 irreducible k-points) and 4 s (187 irreducible k-points) on 4 vCPUs (AMD EPYC).", "Together these used 3.2 vCPU-minutes."]}}